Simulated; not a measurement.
{"formula": "CuZn2GaSe4", "space_group": "I-42m", "property": "point defect", "of": {"defect": "Cu on Zn's site"}, "method": {"name": "HSE06 supercell at one k-point, with the atoms held where r²SCAN left them after a search in PBEsol, and corrected for its size", "program": "VASP 6.6.1, with our DFT code for the band gap and the permittivities, and pydefect 0.10.1 for the correction", "known_error": "This sort of defect wasn't checked systematically, but donors' levels deeper than 0.1 eV were 0.3 eV from measured ones on average, and anion vacancies' 0.5 eV."}, "notes": ["Charges from +1 to −3 were calculated, in a supercell of 48 atoms whose images lie 10.5 Å apart. There, at one mean-value k-point, away from Γ, VASP relaxed 15 defect structures with PBEsol, and then, with r²SCAN, the best at each charge that the defect held. A relaxation stops, often at its first step in the second functional, once it is predicted to gain under 4 meV more in the first or 8 meV in the second, and that gain is counted. One that runs out of steps may have up to 50 meV left. The size correction (after Kumagai and Oba) uses a static permittivity of 10.3 to 10.5 by axis.", "Where Cu has a partly filled d or f shell, its levels are less sure, since its structures and spins come from semilocal functionals, and a hybrid too can misplace such a shell.", "Only the nearest neighbours are listed, so longer bonds may be left out.", "The remaining notes are on the crystal's structure and ground state.", "r²SCAN puts Cu's and Ag's filled d levels too high, so such a compound's gap is typically 0.6 to 1.1 eV too narrow, and can close."], "structure": {"cell": {"a": 5.641, "c": 11.197}, "sites": [["Cu", "2a", 0, 0, 0], ["Zn", "4d", 0, 0.5, 0.25], ["Ga", "2b", 0, 0, 0.5], ["Se", "8i", 0.2492, 0.2492, 0.1226]], "relaxed_in": "r²SCAN", "starting_structure": "a calculated one from the Materials Project"}, "values": {"host_band_gap_eV": 1.8, "stable_charges": [0, -1], "transition_levels": [{"charges": "0/-1", "above_valence_band_eV": 0.41, "below_conduction_band_eV": 1.39}]}, "ground_state": {"method": "r²SCAN", "program": "our DFT code", "energy_above_hull_meV_per_atom": 4, "magnetic_order": "none"}, "notes_on_the_results": {"notes": ["VASP then ran HSE06 on three of the defect's structures and on the perfect cell, with the atoms held. Those are the states that were stable in r²SCAN or might become so, with any other spin that lay lowest in PBEsol but that neither of the two could hold, and the hybrid hasn't tested any other charge. The valence-band top is the perfect cell's highest level, moved by r²SCAN's step from its k-point to the true top, and the gap of 1.8 eV is HSE06's by our DFT code.", "As the Fermi level rises through the gap, the defect's charge goes from 0 to −1. (0/−1) lies 0.41 eV above the valence-band top and 1.39 eV below the conduction-band bottom. No positive state was found to be stable in the gap (though the crossing (+1/0) lies only 0.06 eV inside the valence band).", "Counting from the valence-band top, the study from r²SCAN's energies, in the same gap, has (+1/−1) at 0.27 eV. Not all of that study's levels are settled.", "At a charge of −1, it has 4 Se at 2.39 Å, where Zn had 4 Se at 2.45 Å. At a charge of 0, with one unpaired electron, it has 4 Se at 2.41 Å, where Zn had 4 Se at 2.45 Å."]}, "run_times": {"this_property": ["Our DFT code, r²SCAN single point (8 atoms, 75 k-points): 8 s on 4 vCPUs (Intel Xeon 6975P-C).", "Our DFT code, HSE06 single point (8 atoms, 75 k-points): 33 s on 16 vCPUs (AMD EPYC).", "Our DFT code, r²SCAN single point with band energies (8 atoms, 5×5×5 k-mesh, bands at 4 k-points): 11 s on 4 vCPUs (AMD EPYC).", "Our DFT code, r²SCAN DFPT Γ-point phonons, permittivity and Born charges with their ground state (8 atoms, 147 k-points, 8×8×8 k-mesh for the density and further k-points of its own for the field's response): 67 s on 16 vCPUs (AMD EPYC).", "pydefect, finite-size charge corrections, 18 runs: 2 to 3 s each on 4 vCPUs (AMD EPYC), summing to 37 s.", "Its runs, timed or not, include those on the perfect crystal, and the semilocal search for the defect's structures."]}}